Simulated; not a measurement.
{"formula": "GdTmAg2O4", "space_group": "P-3m1", "property": "relaxed structure and formation energy", "method": {"name": "r²SCAN", "program": "our DFT code", "known_error": "On compounds of trivalent lanthanides with 4f in the core in our tests, it missed measured volumes by 1.5% and five formation enthalpies by 0.1 eV per atom on average. Its competing phases and elements may have used any of our builds. Put on one zero, their energies agreed within 0.13 meV per atom in nine of ten, but about one magnetic run in fifty ended in another state."}, "notes": ["A learned potential took the relaxation's first steps, and DFT finished it. No distortion of lower symmetry was looked for, except any that an order of spins or orbitals brings, so the crystal may be unstable against one.", "The hull is built from a list of measured and predicted phases of these elements, in the same method. Most of those were relaxed by a learned potential and then loosely by DFT, which in a few left the potential's cell as it was.", "A label such as O1 counts that element's sites, in the structure's order.", "Our list of phases has no other structure of this formula, so none was compared.", "Tm is calculated as trivalent, with its 4f electrons held in the core, so their moment and levels are left out. Its PAW file is pslibrary's, regenerated with an added f projector that was set by agreement with VASP.", "Holding 4f in the core leaves false steps in formation energy from one lanthanide to the next. In our tests against measurement, and relative to La₂O₃, the sesquioxides in plain r²SCAN are bound too weakly by 0.4 eV for each Pr, 0.25 for Nd and 0.1 for Sm, and too strongly by up to 0.1 for Tb to Er and 0.2 for Tm. Gd's and Lu's, with 4f in the valence, are 0.15 and 0.2 too weak on that scale. The steps are smaller in alloys. The energy above the hull mostly cancels these steps. A frozen 4f shell overstates the lanthanides' contraction. In our r²SCAN tests against measured cells, insulators' volumes were typically 2% too large with Pr or Nd and 1 to 2% too small with Dy to Tm, against 0.5% too large with Y, La or Lu. Tm's empty 4f level may really lie below the conduction band, and narrow the gap.", "Its gap is called direct or indirect in the zone of the magnetic cell, which is twice as large as the crystal's primitive cell and folds its bands.", "The gap in r²SCAN is usually too narrow, unless a real 4f level lies inside it.", "r²SCAN can choose the wrong magnetic order, or give one to a crystal that really has none."], "values": {"formation_energy_eV_per_atom": -2.466, "energy_above_hull_meV_per_atom": 13, "band_gap_eV": 2.78, "gap_is_direct": false, "least_direct_gap_eV": 2.84, "density_g_per_cm3": 7.65, "volume_Å3_per_atom": 16.44, "magnetic_order_without_the_4f_moments_of_Tm": "antiferromagnetic", "kind_of_order_is_decided_in_this_method": true, "net_moment_without_the_4f_moments_of_Tm_μB_per_formula_unit": 0.0, "dimensions_of_bonding": 3, "is_polar": false, "nearest_neighbours_Å": {"Ag–O": 2.06, "Tm–O": 2.25, "Gd–O": 2.3}, "neighbours": {"Ag": "2 O at 2.06 Å (180° apart)", "Gd": "6 O at 2.30 Å [GdO₆ octahedron, angles 81 to 99°]", "Tm": "6 O at 2.25 Å [TmO₆ octahedron, angles 78 to 102°]", "O1": "1 Ag at 2.06 Å and 3 Gd at 2.30 Å", "O2": "1 Ag at 2.06 Å and 3 Tm at 2.25 Å"}, "shortest_distances_of_other_pairs_Å": {"Ag–Ag": 3.5, "Gd–Gd": 3.5, "Tm–Tm": 3.5, "Ag–Tm": 3.67, "Ag–Gd": 3.74}, "lowest_mixture_of_other_formulas": [{"formula": "TmAgO2", "space_group": "P6_3/mmc", "share_of_atoms": 0.481, "formation_energy_eV_per_atom": -2.572, "structure_is_by_analogy": true}, {"formula": "Gd3AgO6", "space_group": "P-1", "share_of_atoms": 0.185, "formation_energy_eV_per_atom": -2.856, "structure_is_by_analogy": true}, {"formula": "Gd15TmO24", "space_group": "C2", "share_of_atoms": 0.185, "formation_energy_eV_per_atom": -3.738, "structure_is_by_analogy": true}, {"formula": "Ag3O", "space_group": "P-31m", "share_of_atoms": 0.148, "formation_energy_eV_per_atom": -0.128, "structure_is_from": "the Materials Project"}], "energy_above_that_mixture_meV_per_atom": 13}, "structure": {"cell": {"a": 3.497, "c": 12.419}, "sites": [["Ag", "2d", "1/3", "2/3", 0.2536], ["Gd", "1a", 0, 0, 0], ["Tm", "1b", 0, 0, 0.5], ["O", "2d", "1/3", "2/3", 0.0879], ["O", "2d", "1/3", "2/3", 0.4194]], "relaxed_in": "r²SCAN", "before_relaxation": {"source": "a calculated one from the Open Quantum Materials Database", "space_group": "P-3m1", "cell": {"a": 3.479, "c": 12.483}, "sites": [["Ag", "2d", "1/3", "2/3", 0.253], ["Gd", "1a", 0, 0, 0], ["Tm", "1b", 0, 0, 0.5], ["O", "2d", "1/3", "2/3", 0.0872], ["O", "2d", "1/3", "2/3", 0.4189]]}}, "notes_on_the_results": {"notes": ["Through its 6 O, Gd shares edges with 6 Gd. Through its 6 O, Tm shares edges with 6 Tm. That count leaves out Ag.", "The formation energy is relative to fcc Ag, ferromagnetic hcp Gd, hcp Tm (taken without spin, though weak 5d moments would lower that metal by about 25 meV per atom in r²SCAN with 4f frozen) and O₂ molecules."]}, "run_times": {"relaxation_and_ground_state": ["The learned potential PET-OMat, first guess at the structure, which DFT may not use (8 atoms): 8 s on 4 vCPUs (Intel Xeon).", "Our DFT code, r²SCAN single point, 8 runs (spin-polarised): from 9 s (8 atoms, 96 k-points, light settings) to 57 s (8 atoms, 576 k-points) on 4 vCPUs (Intel Xeon), summing to 3.3 min.", "Our DFT code, r²SCAN single point, 3 runs (spin-polarised): from 23 s (32 atoms, 24 k-points, light settings) to 47 s (16 atoms, 288 k-points) on 16 vCPUs (Intel Xeon), summing to 96 s.", "Our DFT code, r²SCAN relaxation (8 atoms, 98 k-points, spin-polarised, 6 steps): 29 s on 4 vCPUs (Intel Xeon).", "Our DFT code, r²SCAN single point with band energies, 3 runs (16 atoms, 288 k-points, spin-polarised): from 38 s (bands at 42 k-points) to 73 s (bands at 72 k-points) on 16 vCPUs (Intel Xeon), summing to 2.6 min.", "Together these used 82 vCPU-minutes."]}}